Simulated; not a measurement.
{"formula": "Cs", "space_group": "Im-3m", "property": "a first look at the mean thermal expansion and, from orthorhombic up, each axis's", "method": {"name": "quasi-harmonic phonons in a learned potential, starting from the crystal as relaxed in r²SCAN", "program": "the learned potential PET-OMat", "settings": {"potential": "PET-OMat"}, "in_general": "The potential, not DFT, relaxes the crystal, whose phonons are calculated with it pulled and pushed. Grüneisen's relation gives the expansion, at the volume of 0 K. A potential's phonons can change erratically with strain. Which axis expands most is often wrong. The potential gives the forces and stresses. Our own scripts relax the crystal and take its compliance and force constants by finite differences, phonopy interpolates those, and the scripts sum over the modes."}, "structure": {"cell": {"a": 6.276}, "sites": [["Cs", "2a", 0, 0, 0]], "relaxed_in": "r²SCAN", "starting_structure": "a measured one from the Crystallography Open Database"}, "values": {"mean_linear_thermal_expansion_at_300_K_by_a_learned_potential_in_10⁻⁶/K": null, "mean_linear_thermal_expansion_from_300_to_1000_K_by_a_learned_potential_in_10⁻⁶/K": null, "mean_Grüneisen_parameter_at_300_K_by_a_learned_potential": null, "thermal_pressure_coefficient_at_300_K_by_a_learned_potential_in_MPa/K": null, "Reuss_bulk_modulus_at_300_K_by_a_learned_potential_in_GPa": null, "heat_capacity_at_constant_pressure_at_300_K_by_a_learned_potential_in_J/(K·mol_of_atoms)": null, "thermal_expansion_along_a_at_300_K_by_a_learned_potential_in_10⁻⁶/K": null, "thermal_expansion_along_b_at_300_K_by_a_learned_potential_in_10⁻⁶/K": null, "thermal_expansion_along_c_at_300_K_by_a_learned_potential_in_10⁻⁶/K": null}, "notes_on_the_results": {"notes": ["Thermal expansion, quasi-harmonic to first order, in the learned potential PET-OMat, which learned PBE: not settled, since on a structure that the potential relaxed and DFT didn't, the crystal's phonons, averaged over its pulls and pushes, have an imaginary mode of 61i cm⁻¹ at q = (0.50, 0.50, 0.03). It may be unstable, or turn so under a slight strain, but a potential can also invent such a mode. Here q is in the reciprocal axes of the conventional cell."]}, "run_times": {"this_calculation": ["The learned potential PET-OMat, relaxation (1 atom): 13 s on 4 vCPUs (AMD EPYC).", "The learned potential PET-OMat, relaxation, and quasi-harmonic phonons in supercells (1-atom unit cell): 10 s on 4 vCPUs (AMD EPYC).", "Together these used 92 vCPU-seconds."]}}